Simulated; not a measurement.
{"formula": "La8NiIr5", "space_group": "I-4", "property": "electric field gradients and quadrupole couplings", "method": {"name": "r²SCAN", "program": "our DFT code", "known_error": "These runs use's own PAW data, which differ from the ground state's."}, "notes": ["The gradients are for atoms at rest. Vzz is the tensor's principal value of largest size. A coupling is the size of eQVzz/h, for the isotope's tabulated quadrupole moment Q (Stone, IAEA, INDC(NDS)-0833, 2021). A site's number counts its element's sites in the structure's order.", "Spin–orbit coupling is left out, which can move the gradients at and beside Ir. In our tests it moved some heavy elements' by next to nothing, and Bi's in Bi₂Se₃ by over half."], "caution": "Some of these results are doubtful; see the notes after them.", "values": {"sites": {"La1": {"Vzz_1e21_V_per_m2": -5.0, "asymmetry": 0.39, "isotope": "139La", "quadrupole_coupling_size_MHz": 24.9, "highest_NQR_line_MHz": 5.25}, "La2": {"Vzz_1e21_V_per_m2": -4.33, "asymmetry": 0.52, "isotope": "139La", "quadrupole_coupling_size_MHz": 21.6, "highest_NQR_line_MHz": 4.49}, "Ni": {"Vzz_1e21_V_per_m2": -6.6, "asymmetry": 0.0, "isotope": "61Ni", "quadrupole_coupling_size_MHz": 25.9, "highest_NQR_line_MHz": 12.9}, "Ir1": {"Vzz_1e21_V_per_m2": -26.0, "asymmetry": 0.0, "Vzz_axis": "along c", "isotope": "191Ir", "quadrupole_coupling_size_MHz": 512, "highest_NQR_line_MHz": 256}, "Ir2": {"Vzz_1e21_V_per_m2": -26.8, "asymmetry": 0.06, "Vzz_axis": "at right angles to c", "isotope": "191Ir", "quadrupole_coupling_size_MHz": 529, "highest_NQR_line_MHz": 265}}}, "structure": {"cell": {"a": 8.984, "c": 8.983}, "sites": [["La", "8g", 0.057, 0.3071, 0.9313], ["La", "8g", 0.0576, 0.1954, 0.3218], ["Ni", "2a", 0, 0, 0], ["Ir", "2c", 0, 0.5, 0.25], ["Ir", "8g", 0.1295, 0.2518, 0.6265]], "relaxed_in": "r²SCAN", "starting_structure": "a calculated one from the Alexandria database"}, "ground_state": {"method": "r²SCAN", "program": "our DFT code", "energy_above_hull_meV_per_atom": 12, "magnetic_order": "none"}, "notes_on_the_results": {"notes": ["By Löwdin's projections in our DFT code, Ir1's d orbitals hold 8.18 electrons, and dxy + dx²−y² − (dxz + dyz)/2 − dz² is −0.06, with z along the axis of Vzz; Ir2's d orbitals hold 8.17 electrons, and dxy + dx²−y² − (dxz + dyz)/2 − dz² is −0.06, with z along the axis of Vzz. These counts move charge from anions to cations, so they compare only between sites with like neighbours, and to about 0.03 electron. A positive imbalance makes Vzz more positive, but uneven p orbitals, which aren't counted, often outweigh it.", "The gradient at Ir1 and Ir2 is less sure than the known error says.", "The gradient at Ni is less sure than the known error says. In our repeats of gradients over 0.3 × 10²¹ V/m² that passed our other checks, our DFT code's and VASP's sizes differed by over a quarter at 17 of 48 sites of Ni, against 4% of the sites of most other elements.", "At La1, La2 and Ni, a coarser mesh of k-points may change the gradient by up to a quarter, or by 0.04 × 10²¹ V/m² where it is small."]}, "run_times": {"this_property": ["Our DFT code, r²SCAN single point with electric field gradients (14 atoms, 500 k-points): 4.1 min on 4 vCPUs (Intel Xeon).", "Our DFT code, r²SCAN single point with electric field gradients on a coarser k-mesh as a check (14 atoms, 256 k-points): 72 s on 4 vCPUs (Intel Xeon).", "Our DFT code, r²SCAN single point (14 atoms, 256 k-points): 31 s on 16 vCPUs (AMD EPYC).", "Together these used 29 vCPU-minutes."]}}